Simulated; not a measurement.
{"formula": "NiS2", "space_group": "Pa-3", "property": "relaxed structure and ground state", "method": {"name": "r²SCAN-L", "program": "VASP 6.6.1", "in_general": "The crystal is relaxed with density functional theory in VASP, a plane-wave PAW code, using r²SCAN-L, a meta-GGA functional that takes the density's Laplacian in place of the orbitals' kinetic energy, with spin. DFT starts from a learned potential's guess (PET-MAD or PET-OMat) where that lies near the starting structure, and from the starting structure too where the guess goes far. A few collinear magnetic orders are tried wherever a moment survives, and the relaxation keeps the starting symmetry unless such an order lowers it. All this is at 0 K, for perfectly ordered crystals, without zero-point energy, spin–orbit coupling, a Hubbard U or long-range dispersion forces. VASP gives the energies, forces and stresses, and our own optimiser moves the atoms and the cell, with the stress corrected for the finite cutoff. With moments it converges badly in VASP at these settings. In our tests on 16 small magnets a tenth of its runs failed, and only four crystals had a result after four or more hours on 16 CPUs. Four elements that it doesn't take here converged in it to energies that seem too low by over 0.1 eV per atom, and a compound could do the same.", "caveats": ["In our tests this functional took one or more elements, which it isn't run on, to energies that seem too low by over 0.1 eV per atom. A compound could do the same."]}, "structure": {"cell": {"a": 5.696}, "sites": [["Ni", "4a", 0, 0, 0], ["S", "8c", 0.3944, 0.3944, 0.3944]], "relaxed_in": "r²SCAN-L", "starting_structure": "a measured one from the Crystallography Open Database", "before_relaxation": {"space_group": "Pa-3", "cell": {"a": 5.686}, "sites": [["Ni", "4a", 0, 0, 0], ["S", "8c", 0.3948, 0.3948, 0.3948]]}}, "values": {"volume_Å3_per_atom": 15.4, "density_g_per_cm3": 4.41, "formation_energy_eV_per_atom": -0.369, "band_gap_eV": 0.24, "least_direct_gap_eV": 0.59, "magnetic_order": "antiferromagnetic", "net_spin_moment_μB_per_formula_unit": 0.0, "largest_atomic_spin_moment_μB": 1.18}, "measured": ["Measured at 295 K: a = 5.686 Å (Zeitschrift für Kristallographie 186, 213, 1989; COD 9008392). The relaxed volume is 0.5% larger. In the measured cell, the relaxed fractional coordinates put every atom within 0.01 Å of its measured place."], "notes_on_the_results": {"notes": ["Relaxed NiS₂: space group Pa-3, 12 atoms in the primitive cell, 15.40 Å³ per atom, 4.41 g/cm³", "Neighbours: Ni has 6 S at 2.40 Å [NiS₆ octahedron, angles 86 to 94°]. S has 1 S at 2.08 Å and 3 Ni at 2.40 Å.", "Formation energy: −0.369 eV per atom, from ferromagnetic fcc Ni (space group Fm-3m) and orthorhombic S₈ (space group Fddd).", "Magnetism: antiferromagnetic, with no net moment. Spins are opposed in 2/3 of the Ni–Ni pairs at 4.03 Å and in 1/3 at 5.70 Å. The moments within atomic spheres, whose radii are about 0.4 of each atom's shortest bond and so grow with it, are Ni ±1.18, S ±0.05 μB.", "This is the lowest state found from ten collinear starts. On the structure to which parallel spins first relaxed, rougher runs with fewer k-points give the states these energies in meV per Ni, by the share of Ni–Ni pairs that are opposed: this order (2/3 at 4.03 Å and 1/3 at 5.70 Å), −216; half at 4.03 Å and 2/3 at 5.70 Å, −209; 2/3 at 4.03 Å and none at 5.70 Å, −204; half at 4.03 Å and none at 5.70 Å, −179; parallel, 0. With each relaxed and with the full k-points, this state lies 126 meV per Ni below parallel spins.", "Parallel spins gain 72 meV per Ni over the state without moments, to which they first led, when they are relaxed from the opposed order's structure, with the net moment held at 8 μB in the primitive cell. The comparison of the orders is with that state.", "This order strains the crystal by up to 0.4% and shifts atoms by up to 0.02 Å, which is averaged out in the structure above. Before that averaging, Ni has 6 S at 2.37 to 2.42 Å.", "Band gap (r²SCAN-L): 0.24 eV, indirect. The least direct gap is 0.59 eV. That is in the zone of the magnetic cell, which is twice as large as the crystal's primitive cell and folds its bands."]}, "run_times": {"this_calculation": ["VASP, r²SCAN-L single point, 6 runs (12 atoms, light settings): from 2.2 min (128 k-points) to 11 min (32 k-points, spin-polarised) on 4 vCPUs (AMD EPYC), summing to 37 min.", "VASP, r²SCAN-L single point, 14 runs (spin-polarised): from 2.3 min (12 atoms, 128 k-points, light settings) to 34 min (24 atoms, 128 k-points) on 16 vCPUs, summing to 3.1 h.", "VASP, r²SCAN-L single point (24 atoms, 128 k-points, spin-polarised): 21 min on 32 vCPUs (AMD EPYC).", "The learned potential PET-OMat, finite-difference Hessian to precondition DFT's relaxation, 7 runs: from 9 s (12 atoms) to 12 s (24 atoms) on 4 vCPUs (Intel Xeon), summing to 74 s.", "VASP, r²SCAN-L relaxation, 5 runs: from 3.0 min (12 atoms, 108 k-points, 4 steps) to 45 min (24 atoms, 24 k-points, spin-polarised, 6 steps) on 16 vCPUs, summing to 88 min.", "VASP, r²SCAN-L relaxation, 2 runs (spin-polarised): 13 min (12 atoms, 108 k-points, 5 steps) and 23 min (24 atoms, 24 k-points, 6 steps) on 32 vCPUs.", "VASP, r²SCAN-L single point with band energies (24 atoms, 128 k-points, bands at 155 k-points, spin-polarised): 33 min on 32 vCPUs (Intel Xeon).", "Together these used 123 vCPU-hours."]}}